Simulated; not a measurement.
{"formula": "YCuTeS", "space_group": "P2_1/c", "property": "point defect", "of": {"defect": "Cu on Y's site"}, "method": {"name": "r²SCAN supercell at one k-point, searched from several starting structures in PBEsol, corrected for its size, and set against HSE06's band edges", "program": "VASP 6.6.1, with our DFT code for the band edges and the permittivity, and pydefect 0.10.1 for the correction"}, "notes": ["Charges from +2 to −4 were calculated, in a supercell of 48 atoms whose images lie 9.7 Å apart. There, at one mean-value k-point, away from Γ, VASP relaxed 21 defect structures with PBEsol, and then, with r²SCAN, the best at each charge that the defect held. A relaxation stops, often at its first step in the second functional, once it is predicted to gain under 4 meV more in the first or 8 meV in the second, and that gain is counted. One that runs out of steps may have up to 50 meV left. The size correction (after Kumagai and Oba) uses a static permittivity of 20 to 37 by axis.", "Where Cu has a partly filled d or f shell, its levels are less sure, since r²SCAN misplaces such a shell.", "Each charge's spin was chosen at a k-point that splits degenerate levels, and in PBEsol unless another came close there, so a higher one may be the true one. Only the nearest neighbours are listed, so longer bonds may be left out.", "The remaining notes are on the crystal's structure and ground state.", "r²SCAN puts Cu's and Ag's filled d levels too high, so such a compound's gap is typically 0.6 to 1.1 eV too narrow, and can close.", "With spin–orbit coupling a gap in r²SCAN is usually too narrow, so it needn't be nearer the real one than the gap without."], "caution": "Some of these results are doubtful; see the notes after them.", "structure": {"cell": {"a": 6.309, "b": 7.42, "c": 7.441, "beta": 92.73}, "sites": [["Y", "4e", 0.1377, 0.0227, 0.2699], ["Cu", "4e", 0.4229, 0.6543, 0.4637], ["Te", "4e", 0.3791, 0.1115, 0.7242], ["S", "4e", 0.0774, 0.7322, 0.4993]], "relaxed_in": "r²SCAN", "starting_structure": "a guess, made by putting other elements into another crystal's structure, and relaxing or resizing it with learned potentials"}, "values": {"host_band_gap_eV": 1.13, "stable_charges": [0, -1, -2], "further_charges_may_be_stable": true, "transition_levels": [{"charges": "0/-1", "above_valence_band_eV": null, "below_conduction_band_eV": null}, {"charges": "-1/-2", "above_valence_band_eV": 0.12, "below_conduction_band_eV": 1.01}], "formation_energy_with_fermi_level_at_valence_band_top_eV": {"0": null, "-1": 2.35, "-2": 2.47}, "formation_energy_with_fermi_level_in_mid_gap_eV": 1.34, "growth_for_these_energies": {"favours_the_defect": "most", "chemical_potentials_from_elements_at_0_K_eV": {"Cu": 0.0, "Y": -3.91}, "in_equilibrium_with": ["the phases into which the crystal would decompose, in its place", "elemental Cu", "solid Cu₇Te₄ from OQMD", "solid Y₂TeS₂ from the Materials Project", "solid Y₂S₃ (structure by analogy)"]}, "unpaired_electrons": {"-1": 1, "-2": 0}}, "ground_state": {"method": "r²SCAN", "program": "our DFT code", "energy_above_hull_meV_per_atom": 35, "magnetic_order": "none"}, "notes_on_the_results": {"notes": ["Aligned by the mean electrostatic potential, HSE06's valence-band top lies 0.40 eV below r²SCAN's, and its conduction-band bottom 0.03 eV above r²SCAN's, whose gap is 0.71 eV with the supercell's settings. These values leave out spin–orbit coupling, which narrows the ground state's gap by 0.10 eV. Unless it is said below, a deep level stays put while those edges move, so its depth changes by that edge's shift.", "The level (0/−1) isn't given: a further hole may well be held like the one before it, but this method can't show how deeply. It isn't known whether the defect can turn positive. At a charge of −1 the hole has a wide orbital made of the band's own states, so that hole's energy is counted from the valence-band top, and moves with it from r²SCAN to HSE06.", "At a charge of −2, it has 2 S at 2.23 to 2.48 Å, 2 Cu at 2.49 Å and 2 Te at 2.71 to 2.81 Å, where Y had 4 S at 2.78 to 2.88 Å, 4 Te at 3.14 to 3.70 Å and 1 Cu at 3.25 Å (of which 3 Te are now 3.58 to 5.18 Å away and 2 S are now 4.28 to 4.44 Å away), and lies 1.9 Å off the site. At a charge of −1, with one unpaired electron and 39% of the atoms' spin on two Cu, three Te and one S, it has 2 S at 2.24 to 2.52 Å, 2 Cu at 2.48 Å and 2 Te at 2.74 Å, where Y had 4 S at 2.78 to 2.88 Å, 4 Te at 3.14 to 3.70 Å and 1 Cu at 3.25 Å (of which 3 Te are now 3.50 to 5.08 Å away and 2 S are now 4.19 to 4.39 Å away), and lies 1.8 Å off the site.", "These energies put the crystal 35 meV per atom above its competing phases of other formulas, so it is taken as level with them, which narrows the chemical potentials' range or fixes them.", "These further numbers aren't settled. By r²SCAN's own states, at 0, −1 and −2, (0/−1) lies 0.01 eV inside the valence band. A carrier in a wide orbital is counted from its band edge there, and moves with it from r²SCAN to HSE06. The energy of so spread a hole depends on the cell. At its one k-point, the perfect crystal's highest filled level lies 0.19 eV below the valence-band top.", "These numbers aren't settled, and are only for information. With the Fermi level at the valence-band top, the formation energy came out at 2.34 eV or less at a charge of 0. A bound isn't a run's energy, but that of the next charge with a weakly bound carrier added."], "on_the_method": {"known_error": "This sort of defect wasn't checked systematically, but donors' levels deeper than 0.1 eV were 0.4 eV from measured ones on average, and anion vacancies' 0.6 eV; formation energies were 0.5 eV off for Schottky and Frenkel pairs, nearly all in halides, and a like calculation of neutral oxygen vacancies was 0.8 eV off."}}, "run_times": {"this_property": ["Our DFT code, r²SCAN single point (16 atoms, 36 k-points): 15 s on 4 vCPUs (Intel Xeon).", "Our DFT code, HSE06 single point with band energies (16 atoms, 54 k-points, bands at 1 k-point): 4.4 min on 16 vCPUs (AMD EPYC).", "Our DFT code, HSE06 single point (16 atoms, 54 k-points): 3.6 min on 16 vCPUs (AMD EPYC).", "Our DFT code, r²SCAN single point with band energies (16 atoms, 54 k-points, bands at 4 k-points): 19 s on 4 vCPUs (Intel Xeon).", "Our DFT code, r²SCAN DFPT Γ-point phonons, permittivity and Born charges with their ground state (16 atoms, 108 k-points, 441-point k-mesh for the density and further k-points of its own for the field's response): 6.4 min on 16 vCPUs (AMD EPYC).", "pydefect, finite-size charge corrections, 19 runs: 2 to 3 s each on 4 vCPUs, summing to 44 s.", "Its runs, timed or not, include those on the perfect crystal, and any on an element, but not those behind its hull of competing phases."]}}